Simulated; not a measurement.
{"formula": "AgBS2", "space_group": "R3c", "property": "point defect", "of": {"defect": "Si on B's site"}, "method": {"name": "r²SCAN supercell at one k-point, searched from several starting structures in PBEsol, corrected for its size, and set against HSE06's band edges", "program": "VASP 6.6.1, with our DFT code for the band edges and the permittivity, and pydefect 0.10.1 for the correction"}, "notes": ["Charges from +1 to −1 were calculated, in a supercell of 48 atoms whose images lie 10.2 Å apart. There, at one mean-value k-point, away from Γ, VASP relaxed eleven defect structures with PBEsol, and then, with r²SCAN, the best at each charge that the defect held. A relaxation stops, often at its first step in the second functional, once it is predicted to gain under 4 meV more in the first or 8 meV in the second, and that gain is counted. One that runs out of steps may have up to 50 meV left. The size correction (after Kumagai and Oba) uses a static permittivity of 5.0 to 7.4 by axis.", "The remaining notes are on the crystal's structure and ground state.", "r²SCAN puts Cu's and Ag's filled d levels too high, so such a compound's gap is typically 0.6 to 1.1 eV too narrow, and can close."], "caution": "Some of these results are doubtful; see the notes after them.", "structure": {"cell": {"a": 15.517, "c": 7.322}, "sites": [["Ag", "18b", 0.0131, 0.4686, 0], ["B", "18b", 0.021, 0.1208, 0.6265], ["S", "18b", 0.0429, 0.2461, 0.6417], ["S", "18b", 0.131, 0.0229, 0.1217]], "relaxed_in": "r²SCAN", "starting_structure": "a guess, made by putting other elements into another crystal's structure, and relaxing or resizing it with learned potentials"}, "values": {"host_band_gap_eV": 3.04, "stable_charges": [1, -1], "transition_levels": [{"charges": "+1/-1", "above_valence_band_eV": 1.09, "below_conduction_band_eV": 1.94}], "formation_energy_with_fermi_level_at_valence_band_top_eV": {"+1": 0.71, "0": 2.26, "-1": 2.9}, "formation_energy_with_fermi_level_in_mid_gap_eV": 1.38, "growth_for_these_energies": {"favours_the_defect": "most", "chemical_potentials_from_elements_at_0_K_eV": {"Si": -1.58, "B": -0.54}, "in_equilibrium_with": ["elemental Ag", "solid B₂S₃ from our own calculations", "solid Ag₈SiS₆ from the Materials Project"]}, "capture_of_a_carrier": {"charge_before": 0, "captures": "hole", "zero_phonon_line_eV": 1.55, "relaxation_energy_eV": 0.91, "mean_phonon_energy_meV": 25, "huang_rhys_factor": 36.9, "classical_barrier_to_nonradiative_capture_eV": 0.11, "emission_peak_if_radiative_eV": 0.64, "emission_width_at_300_K_eV": 0.53}}, "ground_state": {"method": "r²SCAN", "program": "our DFT code", "energy_above_hull_meV_per_atom": 0, "magnetic_order": "none"}, "notes_on_the_results": {"notes": ["Aligned by the mean electrostatic potential, HSE06's valence-band top lies 0.47 eV below r²SCAN's, and its conduction-band bottom 0.24 eV above r²SCAN's, whose gap is 2.33 eV with the supercell's settings. Unless it is said below, a deep level stays put while those edges move, so its depth changes by that edge's shift.", "The level (+1/−1) takes more than one electron at once (negative U), and there the charge 0 lies 0.46 eV higher.", "At a charge of +1, it has 4 S at 2.06 to 2.38 Å, where B had 3 S at 1.81 Å, and lies 0.6 Å off the site. At a charge of −1, it has 1 B at 2.06 Å and 3 S at 2.12 to 2.18 Å, where B had 3 S at 1.81 Å, and lies 1.1 Å off the site, and one B atom has moved 0.8 Å towards the defect's site.", "At a charge of 0 the defect can capture a hole from the valence-band top, which frees 1.55 eV. The atoms then move, by 7.8 amu^½ Å in mass-weighted distance, and give 0.91 eV to phonons, so the emission peaks at 0.64 eV. Of that relaxation, 0.05 eV is the correction for the cell's size, mostly for the ions' polarisation beyond it. The motion and its forces are only those within the cell. By the forces that set off that motion, the phonons' mean energy is 25 meV, and so the Huang–Rhys factor is 37. That makes the band 0.35 eV wide at half its height in the cold, and 0.53 eV at 300 K. The two states' parabolas cross 0.11 eV up, which is the classical barrier to capture without light. Any error in HSE06's gap passes into these energies. This capture is at the level (+1/0), 1.55 eV above the valence-band top and 1.48 eV below the conduction-band bottom. That isn't among the levels above, since the state at a charge of 0 misses being stable by 0.46 eV where it comes nearest. In that state, with one unpaired electron and 43% of the atoms' spin on one Si, it has 3 S at 2.09 to 2.14 Å, where B had 3 S at 1.81 Å, and lies 0.6 Å off the site. Stiff modes rule the phonons' mean energy, so the Huang–Rhys factor is a lower bound. In our tests in GaN, this method's emission peaks were 0.15 to 0.9 eV too low.", "These further numbers aren't settled. At a charge of 0 the search for a trapped hole found one that is bound by 0.59 eV, but only 19% of it lies on its leading atom. The distortion that traps the hole costs 0.90 eV, so that its light would peak at 1.54 eV.", "With the Fermi level less than 0.14 eV below the conduction-band bottom its energy is below zero, so it would form until it had pushed the Fermi level back. The supercell's shape and volume were held, and the strain around this Si reaches its images, so the formation energies may be too high or too low.", "Only the nearest neighbours are listed, so longer bonds may be left out. HSE06 often makes so wide a gap too narrow, by a few tenths of an eV or, in the widest, by over 2 eV, so levels may lie further from one edge or both than is given, and one just inside the true gap may be missed. The edges' error also passes into the formation energies of charged states, and of those with a shallow or localised carrier.", "The remaining notes are on the crystal's structure and ground state.", "Only estimates put some other structures of this formula higher, so one may still be lower. They rest partly on stored DFT results in our DFT code's r²SCAN+rVV10, shifted by a fit to the scale of our DFT code's r²SCAN, and partly on a structure that a learned potential relaxed, and DFT didn't."], "on_the_method": {"known_error": "Twenty donors' levels were 0.15 eV from measured ones on average, but the seven deeper than 0.1 eV were 0.4 off and the worst 1.4; formation energies were 0.5 eV off for Schottky and Frenkel pairs, nearly all in halides, and a like calculation of neutral oxygen vacancies was 0.8 eV off."}}, "run_times": {"this_property": ["Our DFT code, r²SCAN single point (24 atoms, 28 k-points): 29 s on 4 vCPUs (Intel Xeon).", "Our DFT code, HSE06 single point with band energies (24 atoms, 28 k-points, bands at 2 k-points): 3.8 min on 16 vCPUs (AMD EPYC).", "Our DFT code, r²SCAN single point with band energies (24 atoms, 54 k-points, bands at 4 k-points): 52 s on 4 vCPUs (Intel Xeon).", "Our DFT code, r²SCAN DFPT Γ-point phonons, permittivity and Born charges with their ground state (24 atoms, 32 k-points, further k-points of its own for the field's response): 95 s on 16 vCPUs (AMD EPYC).", "pydefect, finite-size charge corrections, 14 runs: 2 s each on 4 vCPUs (Intel Xeon), summing to 28 s.", "Its runs, timed or not, include those on the perfect crystal, and any on an element, but not those behind its hull of competing phases."]}}